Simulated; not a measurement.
{"formula": "TlBa2(OH)7", "space_group": "C2/c", "property": "relaxed structure and formation energy", "method": {"name": "r²SCAN", "program": "dft", "known_error": "On oxides and halides in our tests, it missed measured formation enthalpies by 0.07 eV per atom and volumes by 1% on average. Its competing phases and elements may have used any of our builds. Put on one zero, their energies agreed within 0.13 meV per atom in nine of ten, but about one magnetic run in fifty ended in another state."}, "notes": ["A learned potential took the relaxation's first steps, and DFT finished it. No distortion of lower symmetry was looked for, except any that an order of spins or orbitals brings, so the crystal may be unstable against one.", "The values with spin–orbit coupling rest on a further run, with no atom moved. All the others leave it out.", "The hull is built from a list of measured and predicted phases of these elements, in the same method. Most of those were relaxed by a learned potential and then loosely by DFT, which in a few left the potential's cell as it was.", "Without spin–orbit coupling, which lowers free atoms of Tl, Pb, Bi and Po, the cohesive energy is too high.", "The formation energy leaves out zero-point energy, which matters with so much hydrogen.", "A label such as O1 counts that element's sites, in the structure's order.", "The formation energy is relative to hcp Tl, bcc Ba, O₂ molecules and H₂ molecules.", "Our list of phases has no other structure of this formula, so none was compared.", "The gap in r²SCAN is typically 20 to 30% too narrow, by our tests."], "structure": {"cell": {"a": 11.915, "b": 6.512, "c": 10.591, "beta": 98.65}, "sites": [["Tl", "4c", 0.25, 0.25, 0], ["Ba", "8f", 0.1197, 0.1885, 0.6327], ["O", "4e", 0, 0.5099, 0.25], ["O", "8f", 0.0972, 0.051, 0.8986], ["O", "8f", 0.1678, 0.4539, 0.4575], ["O", "8f", 0.1894, 0.2081, 0.196], ["H", "4e", 0, 0.362, 0.25], ["H", "8f", 0.1073, 0.4834, 0.3855], ["H", "8f", 0.1322, 0.0603, 0.3577], ["H", "8f", 0.1385, 0.3222, 0.2023]], "relaxed_in": "r²SCAN", "before_relaxation": {"source": "a calculated one from the Materials Project", "space_group": "C2/c", "cell": {"a": 12.048, "b": 6.619, "c": 10.66, "beta": 98.69}, "sites": [["Tl", "4c", 0.25, 0.25, 0], ["Ba", "8f", 0.1195, 0.1881, 0.6289], ["O", "4e", 0, 0.5168, 0.25], ["O", "8f", 0.096, 0.0513, 0.8978], ["O", "8f", 0.1676, 0.4554, 0.4546], ["O", "8f", 0.1907, 0.2072, 0.1974], ["H", "4e", 0, 0.3701, 0.25], ["H", "8f", 0.1067, 0.4857, 0.3819], ["H", "8f", 0.1282, 0.0574, 0.3517], ["H", "8f", 0.143, 0.325, 0.2048]]}}, "values": {"formation_energy_eV_per_atom": -1.551, "energy_above_hull_meV_per_atom": 0, "cohesive_energy_eV_per_atom": 4.04, "band_gap_eV": 3.09, "gap_is_direct": false, "least_direct_gap_eV": 3.13, "density_g_per_cm3": 4.89, "volume_Å3_per_atom": 11.95, "magnetic_order": "none", "formation_energy_with_spin_orbit_eV_per_atom": -1.545, "band_gap_with_spin_orbit_eV": 3.08, "least_direct_gap_with_spin_orbit_eV": 3.12, "dimensions_of_bonding": 3, "is_polar": false, "nearest_neighbours_Å": {"O–H": 0.96, "Tl–O": 2.18, "Ba–O": 2.66}, "neighbours": {"Tl": "6 O (2 at 2.18, 2 at 2.31 and 2 at 2.36 Å) [TlO₆ octahedron, angles 84 to 96°]", "Ba": "8 O at 2.66 to 3.01 Å", "O1": "1 H at 0.96 Å and 2 Ba at 2.82 Å (Ba–O–Ba 92°)", "O2": "1 H at 0.97 Å, 1 Tl at 2.36 Å and 3 Ba (1 at 2.71, 1 at 2.91 and 1 at 3.01 Å)", "O3": "1 H at 0.99 Å, 1 Tl at 2.18 Å and 2 Ba at 2.66 and 2.99 Å", "O4": "1 H at 0.97 Å, 1 Tl at 2.31 Å and 2 Ba at 2.76 and 2.77 Å", "H1": "1 O at 0.96 Å, facing 2 O at 2.61 Å (O–H···O 113°)", "H2": "1 O at 0.99 Å, facing 1 O at 1.78 Å (O–H···O 174°)", "H3 and H4": "1 O at 0.97 Å, facing 1 O at 2.16 to 2.17 Å (O–H···O 153 to 162°)"}, "shortest_distances_of_other_pairs_Å": {"Tl–Ba": 3.63}, "lowest_mixture_of_other_formulas": [{"formula": "Ba(OH)2·H2O", "space_group": "Pmc2_1", "share_of_atoms": 0.706, "formation_energy_eV_per_atom": -1.62, "structure_is_from": "the Materials Project"}, {"formula": "Tl2O3", "space_group": "Ia-3", "share_of_atoms": 0.147, "formation_energy_eV_per_atom": -0.783, "structure_is_from": "the Materials Project"}, {"formula": "Ba(OH)2", "space_group": "P2_1/c", "share_of_atoms": 0.147, "formation_energy_eV_per_atom": -1.939, "structure_is_from": "the Materials Project"}], "energy_above_that_mixture_meV_per_atom": -7}, "notes_on_the_results": {"notes": ["Through its 6 O, Tl shares faces with 2 Ba, edges with 2 Ba, and corners with 4 Ba. Through its 8 O, Ba shares faces with 1 Tl and 1 Ba, edges with 1 Tl and 2 Ba, and corners with 2 Tl and 4 Ba.", "The relaxed crystal is itself among the listed phases, one from the Materials Project, and the Materials Project or the COD lists a sample in its space group.", "No moments survive from a start with parallel spins.", "The band gap is indirect, from the zone-boundary point k = (1, 0, 0) to Γ. The least direct gap lies at Γ. Here k is in the reciprocal axes of the conventional cell."]}, "run_times": {"relaxation_and_ground_state": ["The learned potential PET-MAD, first guess at the structure, which DFT may not use (34 atoms): 19 s on 4 vCPUs (AMD EPYC).", "r²SCAN single point, 2 runs (34 atoms): 9 s (24 k-points, spin-polarised) and 15 s (108 k-points) on 16 vCPUs (AMD EPYC).", "r²SCAN single point (34 atoms, 18 k-points): 13 s on 4 vCPUs (AMD EPYC).", "r²SCAN relaxation (34 atoms, 24 k-points, 7 steps): 13 s on 16 vCPUs (AMD EPYC).", "r²SCAN single point with band energies, 2 runs (34 atoms, 24 k-points): 10 s (bands at 21 k-points) and 13 s (bands at 78 k-points) on 16 vCPUs (AMD EPYC).", "r²SCAN+SOC single point with band energies (34 atoms, 18 k-points, bands at 11 k-points): 18 s on 16 vCPUs (AMD EPYC).", "Together these used 23 vCPU-minutes."]}}